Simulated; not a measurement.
{"formula": "MgZnO2", "space_group": "R-3m", "property": "vacancy", "of": {"defect": "Zn vacancy", "charge": 0}, "method": {"name": "r²SCAN supercell, relaxed in a fixed cell", "program": "dft", "known_error": "In 25 pure metals the vacancy's energy was 0.3 eV from the measured one on average and up to 1.1 eV off, and five vacancies other than O's in compounds with a gap were 0.2 to 1.1 eV too low; no alloy or metallic compound was checked, and of magnetic compounds only two oxides, whose O vacancies were 0.3 and 0.9 eV too high."}, "notes": ["It is in a supercell of 96 atoms that repeats every 10.4 Å.", "In the compound the chemical potential of Zn is at most its element's, and wherever it is lower, the vacancy costs less by as much.", "Only the neutral defect was calculated, though in a crystal with a gap a charged one may cost less.", "The remaining notes are on the crystal's structure and ground state.", "The gap in r²SCAN is typically 20 to 30% too narrow, by our tests."], "caution": "Some of these results are doubtful; see the notes after them.", "values": {"formation_energy_with_its_atom_put_in_its_element_eV": 5.43, "the_same_with_no_atom_moved_eV": 6.85, "element_as": "hcp Zn (space group P6_3/mmc)", "change_of_net_moment_muB": 0.0}, "structure": {"cell": {"a": 3.001, "c": 14.626}, "sites": [["Mg", "3a", 0, 0, 0], ["Zn", "3b", 0, 0, 0.5], ["O", "6c", 0, 0, 0.2523]], "relaxed_in": "r²SCAN", "starting_structure": "a calculated one from the Alexandria database"}, "ground_state": {"method": "r²SCAN", "program": "dft", "energy_above_hull_meV_per_atom": 50, "magnetic_order": "none"}, "notes_on_the_results": {"notes": ["Relaxing moves the nearest atoms: 6 O by 0.13 Å outwards.", "The crystal's gap in r²SCAN is 3.38 eV, and the vacancy leaves 2.0 holes in the valence band or near it. Electrons or holes crowd the band of so small a cell, and an estimate of that, 0.19 eV, has been taken off the energy. Even so, the vacancy's energy can lie 0.5 eV from a lone one's.", "Many real oxides, nitrides and halides trap a hole on one or two anions beside a cation's vacancy, and a functional without exact exchange tends to spread it. So such a vacancy's empty levels may lie much deeper in the gap, and nothing here shows that it is a shallow acceptor.", "A learned potential (PET-OMat) gave DFT its first guess, and found no other low minimum by pushing the atoms around this vacancy. Two further starting structures for DFT had a new bond between two of the vacancy's anions. Those gave no clearly lower form. Also relaxed: the same site from a starting structure with bonded anions, 1.68 eV higher (its largest move is O's 0.73 Å and its shortest new contact is O–O at 1.56 Å); the same site from a starting structure with bonded anions, 1.96 eV higher (its largest move is O's 0.77 Å and its shortest new contact is O–O at 1.57 Å)."]}, "run_times": {"this_property": ["The learned potential PET-OMat, relaxations of a supercell with a vacancy (95 atoms, 1 defect position): 36 s on 16 vCPUs (Intel Xeon).", "r²SCAN relaxation in a fixed cell, 4 runs (8 k-points): from 31 s (95 atoms, 4 steps) to 62 s (95 atoms, 10 steps) on 16 vCPUs (Intel Xeon), summing to 3.2 min.", "r²SCAN single point, 8 runs (95 atoms): from 23 s (8 k-points) to 81 s (8 k-points, spin-polarised) on 16 vCPUs (Intel Xeon), summing to 8.2 min.", "r²SCAN single point, 2 runs (4 atoms): 10 s (192 k-points) and 20 s (648 k-points) on 4 vCPUs (Intel Xeon).", "Together these used 3.3 vCPU-hours.", "Its runs, timed or not, include those on the perfect crystal, but not any shared ones behind its element's energy."]}}